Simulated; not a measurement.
{"formula": "MnIrGe", "space_group": "P-62m", "property": "orbital make-up of the electronic states", "method": {"name": "r²SCAN, with Löwdin's projections of the states", "program": "our DFT code", "known_error": "In our tests on 61 crystals, our DFT code and VASP agreed within 0.05 eV on a centre and 1 point on a share nine times in ten, but another choice of orbitals often changes a share by 10 to 60% of itself, and typically moves a centre by 0.1 eV, or by 0.3 for an early metal's d and 0.7 for a metal's p."}, "notes": ["Our DFT code projects the states on free atoms' orbitals, made orthogonal by Löwdin's method, and our own script averages over energy, so counts and shares are approximate.", "A shell's centre is the mean energy of the middle 80% of its filled states, over all its element's atoms, and its marks are the means around their 10% and 90% points. Its count includes its share of the bonds, so a formally empty shell has one too.", "Energies are from the Fermi level, and states are counted down to −12 eV, or −17 for Ge 4s and Ge 4p. A shell may have gaps between its marks, so its centre is a mean and needn't be a level. Weight in a distant band can pull a mark far out, and the centre too.", "Densities of states are of both spins, and are converged to about 5%, except beside narrow peaks and in dips. Those at the Fermi level are averaged over about 0.1 eV, so beside a steep edge they take in its tail.", "The rest of the states lies in shells that aren't named, such as most elements' outer s, or in no orbital, as between the atoms. Most metals' empty p shells aren't projected on, so their neighbours' counts and shares take in part of that weight.", "These states are calculated without spin–orbit coupling, which would split Ir 5d.", "The remaining notes are on the crystal's structure and ground state.", "r²SCAN can give a metal moments that are too large, or that the real one lacks, and can choose the wrong order.", "r²SCAN's large moments on Mn made several metals' volumes over 5% too large in our tests."], "structure": {"cell": {"a": 7.134, "c": 3.002}, "sites": [["Mn", "3f", 0.3831, 0, 0], ["Ir", "1a", 0, 0, 0], ["Ir", "2d", "1/3", "2/3", 0.5], ["Ge", "3g", 0.7103, 0, 0.5]], "relaxed_in": "r²SCAN", "starting_structure": "a calculated one from the Open Quantum Materials Database"}, "values": {"filled_shells": {"Mn 3d": {"electrons_per_atom": 5.5, "centre_eV": -3.4, "lower_mark_eV": -5.4, "upper_mark_eV": -1.6}, "Ir 5d": {"electrons_per_atom": 8.1, "centre_eV": -3.64, "lower_mark_eV": -6.0, "upper_mark_eV": -1.6}, "Ge 4s": {"electrons_per_atom": 1.5, "centre_eV": -9.87, "lower_mark_eV": -11.9, "upper_mark_eV": -3.7}, "Ge 4p": {"electrons_per_atom": 3.0, "centre_eV": -4.75, "lower_mark_eV": -8.0, "upper_mark_eV": -1.3}}, "states_at_the_fermi_level_per_eV_per_atom": 0.37, "mean_states_per_eV_per_atom_in_ranges_from_the_fermi_level": {"−1.5 to 0 eV": 0.39, "−0.3 to 0 eV": 0.37, "0 to 0.3 eV": 0.46, "0 to 1.5 eV": 0.57}, "shares_at_the_fermi_level_percent": {"Ir 5d": 40, "Ge 4p": 22, "Mn 3d": 20, "Ge 4s": 6, "the rest": 11}, "states_at_the_fermi_level_per_eV_per_atom_of_its_element": {"Mn 3d": 0.22, "Ir 5d": 0.44, "Ge 4s": 0.064, "Ge 4p": 0.25}}, "ground_state": {"method": "r²SCAN", "program": "our DFT code", "energy_above_hull_meV_per_atom": 34, "magnetic_order": "antiferromagnetic"}, "notes_on_the_results": {"notes": ["Within 1.5 eV of the Fermi level the density of states, per eV and atom and averaged over about 0.1 eV, is highest (1.16) at the upper end of that range. Within 1.5 eV of the Fermi level it is lowest (0.23) at −0.35 eV.", "The remaining notes are on the crystal's structure and ground state.", "The crystal lies 34 meV per atom above another structure of this formula, one built by analogy with a form of MnRhGe, in space group Ima2."]}, "run_times": {"this_property": ["Our DFT code, r²SCAN single point with density of states (18 atoms, 6×6×6 k-mesh, 11×11×11 k-mesh for the density of states, spin-polarised): 2.5 min on 16 vCPUs (AMD EPYC)."]}}